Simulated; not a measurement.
{"reaction": "PbI4 → PbI3 + I", "what": "Loss of I from lead tetraiodide as a radical, in the gas", "about": "Each species is calculated as one uncharged molecule in vacuum, in its lowest form found, whatever its form in a real solid, liquid or vapour. Molecules are chosen to fill series, and some have never been made.", "series": ["Loss of I from MI4 as a radical, in the gas", "Loss of X from PbX4 as a radical, in the gas", "Loss of I from PbIₙ as a radical, in the gas"], "method": {"program": "The DFT code, in Gaussian basis sets, with all electrons and scalar relativity (X2C).", "structures": "Shapes, conformers and spins were searched with the learned potential OrbMol-v2. The lowest few of each spin were then relaxed in PBE0-D3(BJ), which also gave the harmonic vibrations. That used x2c-TZVPPall on C and H, and the energies' basis on other atoms.", "energies": "Single points on those structures, each with a search for lower electronic states, in x2c-TZVPPall (quadruple zeta from K on) with added diffuse functions, and with no counterpoise correction. Open shells are unrestricted, and so is a singlet where that lowers it. Each species has the spin that is lowest in ωB97M-V, which is the main method. ωB97M(2) is a double hybrid.", "CCSD(T)": "On restricted Hartree–Fock orbitals, in x2c-TZVPPall, plus MP2's change on going to x2c-QZVPPall with added diffuse functions. Hf to Hg instead have cc-pwCVTZ-PP and cc-pwCVQZ-PP, with core potentials. The valence is correlated, with any shells just under it, and the rest is frozen. It isn't extrapolated to a complete basis.", "thermal_terms": "An ideal gas at 1 bar, of rigid rotors with PBE0-D3(BJ)'s unscaled harmonic vibrations. The entropy of modes under about 100 cm⁻¹ is damped by Grimme's formula. Only one conformer counts, so entropies and free energies of floppy molecules are rough. All the methods share these terms, and the spin–orbit shift.", "charges_and_bond_orders": "Intrinsic charges and spin populations come from the DFT code's own form of intrinsic atomic orbitals, and bond orders are Wiberg–Mayer indices in similar orbitals.", "spin_orbit_coupling": "Its shift is that of self-consistent two-component PBE0, in a triple-zeta basis with spin–orbit core potentials on heavy atoms. A light degenerate radical has its first-order lowering instead, and a free F, Cl or Br atom has its hydride's shift plus that lowering (an atom's from the DFT code's built-in PBE atom)."}, "check_against_measurements": "On 36 measured main-group bond enthalpies (nearly all to H, halogens or alkyls, and none of them to Ga or In), ωB97M-V is off by a mean of 10 kJ/mol (3.1%), and passes the marks that were set beforehand. Its changes between like molecules are 18% off, and 40 of the 40 clear ones have the right sign. The other methods' mean errors are PBE0-D3(BJ) 4.7% on 39, r²SCAN-D4 5.4% on 39, ωB97M(2) 3.3%, CCSD(T) 3.3% on 38. Cases that the two ωB97M functionals were probably fitted to don't count for those.", "check_of_the_search": "Of 139 random reactions that were searched again, with 2.5 times the effort and other random starts, 0 of 263 species and 2 of 32 saddles came out over 4 kJ/mol lower. The largest fall in a barrier was 41 kJ/mol (13%). The reaction enthalpies moved by a mean of 0.1 kJ/mol (0.04%). That leaves out 1 whose repeat hadn't ended.", "products_less_reactants": {"enthalpy_at_298_K_kJ_per_mol": {"ωB97M-V": 140.7, "PBE0-D3(BJ)": 145.8, "r²SCAN-D4": 135.5, "ωB97M(2)": 157.6, "CCSD(T)": 149.8}, "agreement": "The 5 values agree on its sign. They span 22 kJ/mol, or 16% of ωB97M-V's.", "its_parts_kJ_per_mol": {"ωB97M-V electronic energy": 174.4, "spin–orbit shift": -32.2, "PBE0-D3(BJ) zero-point energy": -2.0, "heating to 298 K": 0.5}, "PBE0-D3(BJ)_entropy_at_298_K_J_per_mol_K": 154, "ωB97M-V_Gibbs_energy_at_1_bar_kJ_per_mol": {"298 K": 95, "500 K": 62, "700 K": 29}, "D3(BJ)_dispersion's_part_of_PBE0's_value_kJ_per_mol": 12.2}, "the_broken_bond_in_PBE0-D3(BJ)": {"ligand": "I", "distances_Å": {"Pb–I": 2.745}, "bond_order": 0.87, "relaxed_force_constant_N_per_m": 136, "ligand's_intrinsic_charge_e": -0.14, "ligand's_Bader_charge_e": -0.26, "electronic_energy_to_part_the_unrelaxed_fragments_kJ_per_mol": 183, "their_relaxation_afterwards_kJ_per_mol": {"the rest": -5, "the ligand": 0}}, "ceilings_on_the_rate": {"method": "A rough ceiling, as no path was searched: the equilibrium constant, times the rate at which the two products would rejoin if every collision of hard spheres 5 Å across did so, and at most kT/h. A barrier to rejoining, a change of spin or the need to line up makes the real rate lower, perhaps by powers of ten. It's the forward rate alone, in the high-pressure limit, so a small molecule at a reactor's pressure can be far slower, and a surface far faster. The rates aren't checked against measurements, and an error of 10 kJ/mol changes one 8-fold at 300 °C. The methods share their entropies, whose error can be tenfold too, and isn't in the spread.", "200 °C": {"log10_of_the_rate_per_s": {"ωB97M-V": 2.3, "PBE0-D3(BJ)": 1.7, "r²SCAN-D4": 2.8, "ωB97M(2)": 0.4, "CCSD(T)": 1.3}, "spread_across_methods_in_powers_of_ten": 2.4, "in_ωB97M-V": {"set_by": "the products' parting", "ΔH_kJ_per_mol": 140, "log10_of_the_prefactor_of_exp(−ΔH/RT)_per_s": 17.7}}, "300 °C": {"log10_of_the_rate_per_s": {"ωB97M-V": 5.0, "PBE0-D3(BJ)": 4.5, "r²SCAN-D4": 5.5, "ωB97M(2)": 3.5, "CCSD(T)": 4.2}, "spread_across_methods_in_powers_of_ten": 2.0, "in_ωB97M-V": {"set_by": "the products' parting", "ΔH_kJ_per_mol": 140, "log10_of_the_prefactor_of_exp(−ΔH/RT)_per_s": 17.7}}, "400 °C": {"log10_of_the_rate_per_s": {"ωB97M-V": 6.9, "PBE0-D3(BJ)": 6.5, "r²SCAN-D4": 7.3, "ωB97M(2)": 5.6, "CCSD(T)": 6.2}, "spread_across_methods_in_powers_of_ten": 1.7, "in_ωB97M-V": {"set_by": "the products' parting", "ΔH_kJ_per_mol": 139, "log10_of_the_prefactor_of_exp(−ΔH/RT)_per_s": 17.7}}}, "species": [{"species": "PbI4", "name": "lead tetraiodide", "formula": "I4Pb", "spin": "singlet", "starts_relaxed": {"by the learned potential": 16, "by DFT, until clearly higher": 3}, "in_PBE0-D3(BJ)": {"bonds_to_the_centre": [{"ligand": "I", "count": 4, "distances_Å": {"Pb–I": 2.745}, "bond_order": 0.87, "relaxed_force_constant_N_per_m": 136, "ligand's_intrinsic_charge_e": -0.14}], "angles_degrees": {"I–Pb–I": [109, 110]}, "centre's_charge_e": {"intrinsic": 0.56, "Bader": 1.03}, "dipole_moment_D": 0.0, "highest_filled_level_eV": -7.99, "orbital_gap_eV": 3.35, "zero_point_energy_kJ_per_mol": 5.4, "entropy_at_298_K_J_per_mol_K": 435, "strongest_harmonic_infrared_bands_[cm⁻¹,km/mol]": [[180, 60]], "atoms_Å": "Pb 0.000 0.000 0.000; I 1.995 -1.486 -1.161; I 0.816 2.611 0.230; I -0.556 -1.005 2.494; I -2.255 -0.119 -1.561"}}, {"species": "PbI3", "name": "lead triiodide", "formula": "I3Pb", "spin": "doublet", "⟨S²⟩_in_ωB97M-V": 0.768, "starts_relaxed": {"by the learned potential": 16, "by DFT, until clearly higher": 3}, "in_PBE0-D3(BJ)": {"bonds_to_the_centre": [{"ligand": "I", "count": 3, "distances_Å": {"Pb–I": 2.811}, "bond_order": 0.91, "relaxed_force_constant_N_per_m": 104, "ligand's_intrinsic_charge_e": -0.17}], "angles_degrees": {"I–Pb–I": [110]}, "centre's_charge_e": {"intrinsic": 0.5, "Bader": 0.94}, "centre's_intrinsic_spin_population": 0.23, "dipole_moment_D": 1.62, "highest_filled_level_eV": -7.24, "orbital_gap_eV": 1.83, "zero_point_energy_kJ_per_mol": 3.4, "entropy_at_298_K_J_per_mol_K": 408, "strongest_harmonic_infrared_bands_[cm⁻¹,km/mol]": [[136, 1], [159, 33]], "atoms_Å": "Pb 0.000 0.000 0.000; I 0.620 -2.562 -0.975; I -2.765 0.205 0.457; I 0.809 1.952 -1.853"}}, {"species": "I", "name": "iodine atom", "formula": "I", "smiles": "[I]", "spin": "doublet", "⟨S²⟩_in_ωB97M-V": 0.753}], "run_times": ["search over shapes, conformers and spins, with the learned potential OrbMol-v2, 2 runs (4 to 5 atoms): 12 to 13 s each on 4 vCPUs (AMD EPYC).", "PBE0-D3(BJ) relaxations and vibrations, in the DFT code, 2 runs (4 to 5 atoms): 841 to 1,026 s each on 8 vCPUs (AMD EPYC).", "single points in four functionals, with PBE0's charges and bond orders, in the DFT code, 2 runs (4 to 5 atoms): 152 to 181 s each on 8 vCPUs (AMD EPYC).", "PBE0-D3(BJ) relaxations and vibrations, in the DFT code (1 atoms): 6 s on 4 vCPUs (AMD EPYC).", "single points in four functionals, with PBE0's charges and bond orders, in the DFT code (1 atoms): 7 s on 4 vCPUs (AMD EPYC).", "PBE0 single points without and with spin–orbit coupling, in the DFT code (5 atoms): 21 s on 8 vCPUs (AMD EPYC).", "CCSD(T) in a triple-zeta basis, and MP2 in a quadruple-zeta one, in the DFT code, 2 runs (4 to 5 atoms): 147 to 406 s each on 16 vCPUs (AMD EPYC).", "PBE0 single points without and with spin–orbit coupling, in the DFT code, 2 runs (1 to 4 atoms): 4 to 173 s each on 4 vCPUs (AMD EPYC).", "CCSD(T) in a triple-zeta basis, and MP2 in a quadruple-zeta one, in the DFT code (1 atoms): 5 s on 4 vCPUs (AMD EPYC).", "PBE0-D3(BJ) single points of the two unrelaxed fragments, in the DFT code (4 atoms): 58 s on 4 vCPUs (AMD EPYC)."]}